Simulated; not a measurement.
{"series": "Ions by the loss of O from ReOClₙ, in the gas", "what_changes": "the number of Cl ligands, n", "about": "These values are gathered from the members' own records, and the series may have further members that aren't given here. A pair of members is compared in the methods that have both. The methods disagree on it if two put it in opposite orders, each by more than any stated margin, and it's otherwise too close to tell if one is within that margin. Signs are counted likewise. A percentage is null where the mean size is within the margin. Agreement between methods doesn't show that they're right.", "quantities": [{"quantity": "the threshold at 0 K of dissociative attachment, with the electron on what is lost, in eV", "methods_and_checks": ["A threshold is the least energy that an electron has to bring for the parts at rest, with no barrier or resonance calculated, and a negative one means that the step gives out energy. Single points in PySCF, in a triple-zeta basis with diffuse functions (quadruple zeta for CCSD(T)), on ωB97X-D3(BJ) structures, with a shared spin–orbit shift and, unless the value is vertical, zero-point energy. A member may never have been made. Each ion has the lowest form that any start reached. Other isomers weren't searched for, and may lie lower. Thresholds of attachment aren't checked against measurements."], "members": [{"member": "e⁻ + ReO → Re + O⁻", "note": "The methods disagree on the spin of ReO: the doublet is lower in r²SCAN-D4, by up to 0.04 eV. The relaxed ReO is taken as the quartet in every method. The methods disagree on the spin of ReO: the sextet is lower in PBE0-D3(BJ) and r²SCAN-D4, by up to 0.15 eV. The relaxed ReO is taken as the quartet in every method. Its own record has more doubts.", "ωB97M-V": 3.3, "PBE0-D3(BJ)": 3.6, "r²SCAN-D4": 4.02, "B2GP-PLYP-D3(BJ)": 3.7, "CCSD(T)": 3.48}, {"member": "e⁻ + ReOCl → ReCl + O⁻", "note": "The methods disagree on the spin of ReCl: in CCSD(T) the septet, at the anion's structure, is 0.11 eV below the relaxed quintet that is given, in electronic energy. The methods disagree on the spin of ReCl: the septet is lower in PBE0-D3(BJ) and r²SCAN-D4, by up to 0.31 eV. The relaxed ReCl is taken as the quintet in every method.", "ωB97M-V": 4.93, "PBE0-D3(BJ)": 5.2, "r²SCAN-D4": 5.64, "B2GP-PLYP-D3(BJ)": 5.45, "CCSD(T)": 5.22}, {"member": "e⁻ + ReOCl2 → ReCl2 + O⁻", "note": "CCSD(T) is unsure, since its triples move it by 0.72 eV for this value.", "ωB97M-V": 4.98, "PBE0-D3(BJ)": 4.91, "r²SCAN-D4": 5.29, "B2GP-PLYP-D3(BJ)": 5.45, "CCSD(T)": 5.06}, {"member": "e⁻ + ReOCl3 → ReCl3 + O⁻", "ωB97M-V": 4.67, "PBE0-D3(BJ)": 4.8, "r²SCAN-D4": 5.13, "B2GP-PLYP-D3(BJ)": 5.22, "CCSD(T)": 4.9}], "agreement": {"margin": 0.05, "all methods": {"on_each_member's_sign": {"agree": 4, "disagree": 0}, "on_each_pair's_order": {"agree": 5, "disagree": 0, "too_close_to_tell": 1}}, "PBE0-D3(BJ) against ωB97M-V": {"on_each_member's_sign": {"agree": 4, "disagree": 0}, "on_each_pair's_order": {"agree": 5, "disagree": 0, "too_close_to_tell": 1}, "mean_difference": 0.158, "mean_absolute_difference_as_percent_of_the_mean_size": 4.3, "mean_absolute_difference_in_changes_between_members_as_percent_of_their_mean_size": 23.6}, "r²SCAN-D4 against ωB97M-V": {"on_each_member's_sign": {"agree": 4, "disagree": 0}, "on_each_pair's_order": {"agree": 5, "disagree": 0, "too_close_to_tell": 1}, "mean_difference": 0.55, "mean_absolute_difference_as_percent_of_the_mean_size": 12.3, "mean_absolute_difference_in_changes_between_members_as_percent_of_their_mean_size": 27.9}, "B2GP-PLYP-D3(BJ) against ωB97M-V": {"on_each_member's_sign": {"agree": 4, "disagree": 0}, "on_each_pair's_order": {"agree": 5, "disagree": 0, "too_close_to_tell": 1}, "mean_difference": 0.485, "mean_absolute_difference_as_percent_of_the_mean_size": 10.9, "mean_absolute_difference_in_changes_between_members_as_percent_of_their_mean_size": 9.4}, "CCSD(T) against ωB97M-V": {"on_each_member's_sign": {"agree": 4, "disagree": 0}, "on_each_pair's_order": {"agree": 5, "disagree": 0, "too_close_to_tell": 1}, "mean_difference": 0.195, "mean_absolute_difference_as_percent_of_the_mean_size": 4.4, "mean_absolute_difference_in_changes_between_members_as_percent_of_their_mean_size": 12.8}}}, {"quantity": "the threshold at 0 K of dissociative ionisation, in eV", "methods_and_checks": ["A threshold is the least energy that an electron has to bring for the parts at rest, with no barrier or resonance calculated, and a negative one means that the step gives out energy. Single points in PySCF, in a triple-zeta basis with diffuse functions (quadruple zeta for CCSD(T)), on ωB97X-D3(BJ) structures, with a shared spin–orbit shift and, unless the value is vertical, zero-point energy. A member may never have been made. Each ion has the lowest form that any start reached. Other isomers weren't searched for, and may lie lower. The check that follows covers only the members that are marked as within it. On 16 measured thresholds of dissociative ionisation (of halomethanes, three hydrides and three carbonyls), ωB97M-V is off by a mean of 0.25 eV (2.1%), which passes the limit of 3% that was set beforehand, as do its trends."], "members": [{"member": "e⁻ + ReO → Re⁺ + O + 2 e⁻", "note": "The methods disagree on the spin of ReO: the doublet is lower in r²SCAN-D4, by up to 0.04 eV. The relaxed ReO is taken as the quartet in every method. The methods disagree on the spin of ReO: the sextet is lower in PBE0-D3(BJ) and r²SCAN-D4, by up to 0.15 eV. The relaxed ReO is taken as the quartet in every method. Its own record has more doubts."}, {"member": "e⁻ + ReOCl → ReCl⁺ + O + 2 e⁻", "note": "CCSD(T) is unsure, since its triples move it by 0.78 eV for this value. The spin–orbit shift, which is only rough for a transition metal's ions, is 0.39 eV for this value.", "ωB97M-V": 14.53, "PBE0-D3(BJ)": 14.32, "r²SCAN-D4": 14.79, "B2GP-PLYP-D3(BJ)": 14.79, "CCSD(T)": 14.54}, {"member": "e⁻ + ReOCl2 → ReCl2⁺ + O + 2 e⁻", "note": "CCSD(T) is unsure, since its triples move it by 0.68 eV for this value.", "ωB97M-V": 15.33, "PBE0-D3(BJ)": 15.1, "r²SCAN-D4": 15.45, "B2GP-PLYP-D3(BJ)": 15.63, "CCSD(T)": 15.44}, {"member": "e⁻ + ReOCl3 → ReCl3⁺ + O + 2 e⁻", "ωB97M-V": 14.47, "PBE0-D3(BJ)": 14.37, "r²SCAN-D4": 14.66, "B2GP-PLYP-D3(BJ)": 14.73, "CCSD(T)": 14.59}]}, {"quantity": "the threshold at 0 K of dissociative attachment, with the electron on what remains, in eV", "methods_and_checks": ["A threshold is the least energy that an electron has to bring for the parts at rest, with no barrier or resonance calculated, and a negative one means that the step gives out energy. Single points in PySCF, in a triple-zeta basis with diffuse functions (quadruple zeta for CCSD(T)), on ωB97X-D3(BJ) structures, with a shared spin–orbit shift and, unless the value is vertical, zero-point energy. A member may never have been made. Each ion has the lowest form that any start reached. Other isomers weren't searched for, and may lie lower. Thresholds of attachment aren't checked against measurements."], "members": [{"member": "e⁻ + ReOCl → ReCl⁻ + O", "note": "CCSD(T) is unsure, since its triples move it by 0.66 eV for this value. The spin–orbit shift, which is only rough for a transition metal's ions, is 0.39 eV for this value.", "ωB97M-V": 4.84, "PBE0-D3(BJ)": 5.02, "r²SCAN-D4": 5.54, "B2GP-PLYP-D3(BJ)": 5.27, "CCSD(T)": 4.9}, {"member": "e⁻ + ReOCl2 → ReCl2⁻ + O", "note": "CCSD(T) is unsure, since its triples move it by 0.72 eV for this value.", "ωB97M-V": 4.01, "PBE0-D3(BJ)": 4.24, "r²SCAN-D4": 4.84, "B2GP-PLYP-D3(BJ)": 4.52, "CCSD(T)": 4.21}, {"member": "e⁻ + ReOCl3 → ReCl3⁻ + O", "note": "CCSD(T) is unsure, since its triples move it by 0.91 eV for this value. The quartet of ReCl3⁻ lies too close to its sextet to be sure of its spin.", "ωB97M-V": 3.64, "PBE0-D3(BJ)": 3.81, "r²SCAN-D4": 4.35, "B2GP-PLYP-D3(BJ)": 4.22, "CCSD(T)": 3.75}], "agreement": {"margin": 0.05, "all methods": {"on_each_member's_sign": {"agree": 3, "disagree": 0}, "on_each_pair's_order": {"agree": 3, "disagree": 0}}, "PBE0-D3(BJ) against ωB97M-V": {"on_each_member's_sign": {"agree": 3, "disagree": 0}, "on_each_pair's_order": {"agree": 3, "disagree": 0}, "mean_difference": 0.193, "mean_absolute_difference_as_percent_of_the_mean_size": 4.6, "mean_absolute_difference_in_changes_between_members_as_percent_of_their_mean_size": 5.0}, "r²SCAN-D4 against ωB97M-V": {"on_each_member's_sign": {"agree": 3, "disagree": 0}, "on_each_pair's_order": {"agree": 3, "disagree": 0}, "mean_difference": 0.747, "mean_absolute_difference_as_percent_of_the_mean_size": 17.9, "mean_absolute_difference_in_changes_between_members_as_percent_of_their_mean_size": 10.8}, "B2GP-PLYP-D3(BJ) against ωB97M-V": {"on_each_member's_sign": {"agree": 3, "disagree": 0}, "on_each_pair's_order": {"agree": 3, "disagree": 0}, "mean_difference": 0.507, "mean_absolute_difference_as_percent_of_the_mean_size": 12.2, "mean_absolute_difference_in_changes_between_members_as_percent_of_their_mean_size": 12.5}, "CCSD(T) against ωB97M-V": {"on_each_member's_sign": {"agree": 3, "disagree": 0}, "on_each_pair's_order": {"agree": 3, "disagree": 0}, "mean_difference": 0.123, "mean_absolute_difference_as_percent_of_the_mean_size": 3.0, "mean_absolute_difference_in_changes_between_members_as_percent_of_their_mean_size": 11.7}}}]}